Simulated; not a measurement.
{"series": "MoO2(acac)2* → MoO2(CH3C(O)CC(CH3)O)(acac)* + H* (acac is acetylacetonate, C5H7O2) on Mo(110)", "what_changes": "the layer that covers the face", "about": "These values are gathered from the members' own records, and the series may have further members that aren't given here. A pair of members is compared in the methods that have both. The methods disagree on it if two put it in opposite orders, each by more than any stated margin, and it's otherwise too close to tell if one is within that margin. Signs are counted likewise. A percentage is null where the mean size is within the margin. Agreement between methods doesn't show that they're right.", "quantities": [{"quantity": "the top above the free molecule, in eV", "methods_and_checks": ["Plane-wave PAW DFT. rev-vdW-DF2 made the structures and vibrations, from starts that learned potentials proposed, and r²SCAN+rVV10, optB88-vdW and RPBE are single points on those structures. optB88-vdW is close kin to rev-vdW-DF2, so their agreement shows little. RPBE has no dispersion, so it binds large fragments too weakly, to the slab and to each other. A star marks what is adsorbed. Energies are electronic, with no zero-point energy unless they say so. PET-MAD ran with D3 dispersion. A covered cell keeps its whole layer, and no barrier to getting through that is counted. Against 15 barriers of small molecules on Ru, Rh, Ir and NiAl, derived from measurements (three are those of functionals that match molecular beams, one of them RPBE), the mean absolute error was 0.41 eV (46% of the mean size) in rev-vdW-DF2, 0.50 (55%) in r²SCAN+rVV10, 0.35 (39%) in optB88-vdW and 0.16 (18%) in RPBE. On average rev-vdW-DF2 put the 7 from the gas 0.56 eV (77%) too low, the 5 splittings on the surface 0.29 eV (31%) too low and the 3 recombinations 0.28 eV (22%) too high. In rev-vdW-DF2, 29 differences between them of over 0.2 eV (0.87 on average) were 58% off, and 86% had the right sign. So rev-vdW-DF2 missed our pass mark (0.2 eV and 25%, with differences under 50% off and 85% right in sign). RPBE met it. Trends between faces are barely tested. No measured case had a halogen, a precursor or a large ligand, or was on Mo or a silicide. That check is of clean faces. Among spectators only two values were checked, water's binding among O on Ru and CO's barrier to burning among O on Rh (with 0.44 of a layer, against the measured 0.5), and the mean absolute error was 0.18 eV (20% of the mean size) in rev-vdW-DF2, 0.33 (37%) in r²SCAN+rVV10, 0.18 (21%) in optB88-vdW and 0.27 (30%) in RPBE. These are too few for a pass."], "members": [{"member": "none", "rev-vdW-DF2": -5.41, "r²SCAN+rVV10": -5.99, "optB88-vdW": -5.27, "RPBE": -2.04}, {"member": "acac*, 2 in the cell, or 1.1 a nm² (acac is acetylacetonate, C5H7O2)", "note": "Its own record lists doubts.", "rev-vdW-DF2": -5.37, "r²SCAN+rVV10": -5.93, "optB88-vdW": -5.32, "RPBE": -1.65}, {"member": "acac*, 3 in the cell, or 1.7 a nm² (acac is acetylacetonate, C5H7O2)", "note": "Its own record lists doubts. ", "rev-vdW-DF2": -4.52, "r²SCAN+rVV10": -5.3, "optB88-vdW": -4.43, "RPBE": -0.24}, {"member": "C2H5*, 6 in the cell, or 3.4 a nm²", "note": "Its own record lists doubts.", "rev-vdW-DF2": -4.35, "r²SCAN+rVV10": -4.93, "optB88-vdW": -4.35, "RPBE": -0.15}, {"member": "H*, 8 in the cell, or 4.6 a nm²", "note": "Its own record lists doubts.", "rev-vdW-DF2": -5.26, "r²SCAN+rVV10": -5.86, "optB88-vdW": -5.11, "RPBE": -1.83}, {"member": "NH*, 8 in the cell, or 4.6 a nm²", "note": "Its own record lists doubts.", "rev-vdW-DF2": -4.87, "r²SCAN+rVV10": -5.45, "optB88-vdW": -4.77, "RPBE": -1.25}, {"member": "O*, 8 in the cell, or 4.6 a nm²", "note": "Its own record lists doubts.", "rev-vdW-DF2": -4.87, "r²SCAN+rVV10": -5.48, "optB88-vdW": -4.74, "RPBE": -1.31}, {"member": "CH3*, 10 in the cell, or 5.7 a nm²", "note": "Its own record lists doubts.", "rev-vdW-DF2": -3.24, "r²SCAN+rVV10": -3.69, "optB88-vdW": -3.43, "RPBE": 0.59}, {"member": "CO*, 16 in the cell, or 9.1 a nm²", "note": "Its own record lists doubts.", "rev-vdW-DF2": -3.07, "r²SCAN+rVV10": -3.55, "optB88-vdW": -2.91, "RPBE": 1.94}, {"member": "H*, 16 in the cell, or 9.1 a nm²", "note": "Its own record lists doubts.", "rev-vdW-DF2": -5.04, "r²SCAN+rVV10": -5.65, "optB88-vdW": -4.88, "RPBE": -1.54}, {"member": "NH*, 16 in the cell, or 9.1 a nm²", "note": "Its own record lists doubts. ", "rev-vdW-DF2": -4.05, "r²SCAN+rVV10": -4.68, "optB88-vdW": -3.87, "RPBE": 0.13}, {"member": "O*, 16 in the cell, or 9.1 a nm²", "note": "Its own record lists doubts.", "rev-vdW-DF2": -3.88, "r²SCAN+rVV10": -4.34, "optB88-vdW": -3.74, "RPBE": 0.01}, {"member": "Si*, 20 in the cell, or 11.4 a nm²", "note": "Its own record lists doubts.", "rev-vdW-DF2": -1.47, "r²SCAN+rVV10": -2.07, "optB88-vdW": -1.43, "RPBE": 1.74}, {"member": "Al*, 25 in the cell, or 14.3 a nm²", "note": "Its own record lists doubts.", "rev-vdW-DF2": -4.09, "r²SCAN+rVV10": -4.78, "optB88-vdW": -4.29, "RPBE": -1.28}, {"member": "Zn*, 25 in the cell, or 14.3 a nm²", "note": "Its own record lists doubts.", "rev-vdW-DF2": 0.39, "r²SCAN+rVV10": -0.22, "optB88-vdW": 0.17, "RPBE": 2.43}, {"member": "B*, 42 in the cell, or 24.0 a nm²", "note": "Its own record lists doubts.", "rev-vdW-DF2": -1.18, "r²SCAN+rVV10": -1.22, "optB88-vdW": -1.25, "RPBE": 0.82}], "agreement": {"margin": 0.05, "all methods but RPBE": {"on_each_member's_sign": {"agree": 15, "disagree": 1}, "on_each_pair's_order": {"agree": 117, "disagree": 0, "too_close_to_tell": 3}}, "all methods": {"on_each_member's_sign": {"agree": 9, "disagree": 6, "too_close_to_tell": 1}, "on_each_pair's_order": {"agree": 108, "disagree": 7, "too_close_to_tell": 5}}, "r²SCAN+rVV10 against rev-vdW-DF2": {"on_each_member's_sign": {"agree": 15, "disagree": 1}, "on_each_pair's_order": {"agree": 117, "disagree": 0, "too_close_to_tell": 3}, "mean_difference": -0.554, "mean_absolute_difference_as_percent_of_the_mean_size": 14.5, "mean_absolute_difference_in_changes_between_members_as_percent_of_their_mean_size": 8.1}, "optB88-vdW against rev-vdW-DF2": {"on_each_member's_sign": {"agree": 16, "disagree": 0}, "on_each_pair's_order": {"agree": 117, "disagree": 0, "too_close_to_tell": 3}, "mean_difference": 0.0412, "mean_absolute_difference_as_percent_of_the_mean_size": 3.3, "mean_absolute_difference_in_changes_between_members_as_percent_of_their_mean_size": 8.3}, "RPBE against rev-vdW-DF2": {"on_each_member's_sign": {"agree": 10, "disagree": 5, "too_close_to_tell": 1}, "on_each_pair's_order": {"agree": 108, "disagree": 7, "too_close_to_tell": 5}, "mean_difference": 3.54, "mean_absolute_difference_as_percent_of_the_mean_size": 92.8, "mean_absolute_difference_in_changes_between_members_as_percent_of_their_mean_size": 47.8}}}]}